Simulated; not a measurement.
{"formula": "Pd3PtAu2", "space_group": "Cmmm", "property": "relaxed structure and formation energy", "method": {"name": "r²SCAN", "program": "our DFT code", "known_error": "On alloys and other crystals with few anions or none in our tests, it missed measured formation enthalpies by 0.05 eV per atom and volumes by 1.5% on average. Its competing phases and elements may have used any of our builds. Put on one zero, their energies agreed within 0.13 meV per atom in nine of ten, but about one magnetic run in fifty ended in another state."}, "notes": ["A learned potential took the relaxation's first steps, and DFT finished it. No distortion of lower symmetry was looked for, except any that an order of spins or orbitals brings, so the crystal may be unstable against one.", "The values with spin–orbit coupling rest on a further run, with no atom moved. All the others leave it out. In our tests on six compounds, our DFT code and VASP differed by 0.01 eV per atom on average in the coupling's effect on the formation energy.", "The hull is built from a list of measured and predicted phases of these elements, in the same method. Most of those were relaxed by a learned potential and then loosely by DFT, which in a few left the potential's cell as it was.", "In our tests the cohesive energies of 22 transition metals missed by 0.4 eV per atom on average, and a compound carries its elements' errors in proportion.", "The states at the Fermi level are averaged over about 0.1 eV.", "A label such as Pd1 counts that element's sites, in the structure's order.", "The formation energy is relative to fcc Pd (ferromagnetic in r²SCAN, unlike the real metal; the moments lower that metal by about 10 meV per Pd atom), fcc Pt and fcc Au."], "values": {"formation_energy_eV_per_atom": -0.044, "energy_above_hull_meV_per_atom": 44, "cohesive_energy_eV_per_atom": 4.18, "band_gap_eV": 0.0, "states_at_fermi_level_per_eV_per_atom": 1.03, "unenhanced_sommerfeld_coefficient_mJ_per_K2_per_mol_of_atoms": 2.43, "density_g_per_cm3": 15.91, "volume_Å3_per_atom": 15.8, "magnetic_order": "none", "formation_energy_with_spin_orbit_eV_per_atom": -0.056, "band_gap_with_spin_orbit_eV": 0.0, "states_at_fermi_level_with_spin_orbit_per_eV_per_atom": 1.05, "dimensions_of_bonding": 3, "is_polar": false, "nearest_neighbours_Å": {"Pd–Pt": 2.76, "Pd–Au": 2.79}, "neighbours": {"Pd1": "4 Au at 2.79 Å, 4 Pt at 2.81 Å and 4 Pd at 2.83 Å [cuboctahedron]", "Pd2": "2 Pt at 2.76 Å, 6 Au (4 at 2.81 and 2 at 2.82 Å) and 4 Pd (2 at 2.83 and 2 at 2.92 Å) [cuboctahedron]", "Pt": "8 Pd (4 at 2.76 and 4 at 2.81 Å) and 4 Au at 2.86 Å [cuboctahedron]", "Au": "8 Pd (2 at 2.79, 4 at 2.81 and 2 at 2.82 Å), 2 Au at 2.86 Å and 2 Pt at 2.86 Å [cuboctahedron]"}, "shortest_distances_of_other_pairs_Å": {"Pt–Pt": 3.86}, "lowest_mixture_of_other_formulas": [{"formula": "PdAu", "space_group": "I4_1/amd", "share_of_atoms": 0.667, "formation_energy_eV_per_atom": -0.111, "structure_is_from": "our own calculations"}, {"formula": "PdPt", "space_group": "R-3m", "share_of_atoms": 0.333, "formation_energy_eV_per_atom": -0.04, "structure_is_from": "the Materials Project"}], "energy_above_that_mixture_meV_per_atom": 44}, "structure": {"cell": {"a": 4.073, "b": 12.057, "c": 3.861}, "sites": [["Pd", "2a", 0, 0, 0], ["Pd", "4i", 0, 0.3368, 0], ["Pt", "2c", 0.5, 0, 0.5], ["Au", "4j", 0, 0.1667, 0.5]], "relaxed_in": "r²SCAN", "before_relaxation": {"source": "a calculated one from the Alexandria database", "space_group": "Cmmm", "cell": {"a": 4.082, "b": 12.162, "c": 3.93}, "sites": [["Pd", "2a", 0, 0, 0], ["Pd", "4i", 0, 0.3365, 0], ["Pt", "2c", 0.5, 0, 0.5], ["Au", "4j", 0, 0.1663, 0.5]]}}, "notes_on_the_results": {"notes": ["Another structure of this formula, one from Alexandria in space group P4/mmm, lies 20 meV per atom below the crystal. That structure has a formation energy of −0.064 eV per atom and 15.8 Å³ per atom, and is listed with 6 atoms in its primitive cell. On its own mesh of k-points, that structure's gap is zero in r²SCAN.", "Weak moments appear on a coarse mesh of k-points, but not on the finest."]}, "run_times": {"relaxation_and_ground_state": ["The learned potential PET-MAD, first guess at the structure, which DFT may not use (6 atoms): 19 s on 4 vCPUs (AMD EPYC).", "Our DFT code, r²SCAN single point, 17 runs: from 10 s (6 atoms, 336 k-points, light settings) to 80 s (6 atoms, 972 k-points, spin-polarised) on 4 vCPUs (Intel Xeon), summing to 9.0 min.", "Our DFT code, r²SCAN single point, 2 runs (12 atoms, spin-polarised, light settings): 19 s (192 k-points) and 24 s (168 k-points) on 16 vCPUs (Intel Xeon).", "Our DFT code, r²SCAN relaxation, 3 runs (6 atoms): from 16 s (378 k-points, spin-polarised, 5 steps) to 41 s (972 k-points, 6 steps) on 16 vCPUs (Intel Xeon), summing to 79 s.", "Our DFT code, r²SCAN single point with band energies (6 atoms, 480 k-points, bands at 358 k-points): 18 s on 16 vCPUs (Intel Xeon).", "Our DFT code, r²SCAN single point with density of states (6 atoms, 192 k-points, 1,536-point k-mesh for the density of states): 22 s on 4 vCPUs (Intel Xeon).", "Our DFT code, r²SCAN+SOC single point with density of states (6 atoms, 192 k-points, 1,536-point k-mesh for the density of states): 20 s on 16 vCPUs (Intel Xeon).", "Together these used 81 vCPU-minutes."]}}